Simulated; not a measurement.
{"material": "amorphous SiO₂/largely crystalline HfO₂ with an oxide layer of 50% C and 50% Sr", "family": "dipole layers between amorphous silica and largely crystalline hafnia", "design": {"dopant": "C", "codopant": "Sr", "share": 50}, "added_cations_1e14_per_cm2": {"C": 3.63, "Sr": 3.63}, "method": "Learned potentials made this structure. NEP89 quenched the two films, and PET-MAD relaxed them, and then, with every mass set to 25 u, melted the middle of the stack at 5000 K, held it at 3200 K for 4.5 ps, cooled it to 1400 K in 9 ps and then to 100 K, and relaxed it. r²SCAN at 500 eV (PAW, Γ point, dipole correction) then relaxed it for up to 12 steps, towards 0.12 eV/Å. Atoms tagged 0 stayed where the potentials put them, and those tagged 2 moved as one body. The undoped stacks' and crystalline oxides' values were calculated beforehand in the DFT code, with the same PAW files. A threshold shift is the vacuum step of a blank, which is the same stack with a layer of HfO₂, less this stack's. In trials with C alone, no chain of bonds joined the silica to the hafnia in 12 of 16 cells. The shift of such a cell is that of two separate faces with the oxide between them, and not of a bonded gate stack. About half of the carbon was free CO₂.", "check_against_measurements": "This method missed its check: for six elements, differences between mean shifts were 0.32 V off, where 0.25 was allowed and predicting no change gives 0.44. That supports a large change's direction, and not its size. The other quantities are unchecked. No measured shift was compared for C. Measured with Sr alone, in other stacks: the most negative of five caps of unknown dose (Kirsch et al., Applied Physics Letters, 2008), whose shifts were 0.25 to 0.6 V in size (Sivasubramani et al., VLSI Symposium 2007).", "limits": "There is no silicon channel, gate metal or fixed charge, and the layer was put at the interface by hand. The potentials have no explicit long-range electrostatics. PET-MAD's energies favour large dipoles more than r²SCAN's do, so it probably exaggerates differences between layers. The slab's free faces can set its gap. The melt's height is fixed by an assumed volume for each oxide, which the added thickness mostly repeats.", "note": "This is one small glass. Its step scatters from glass to glass by 0.6 to 1.2 V, depending on the layer, so only the mean of many is a prediction. A state's shares are as the DFT code divides it among the atoms, and another division would give other shares.", "zero_of_the_shifts": "The blank only adds HfO₂ to HfO₂, which should shift nothing, yet its vacuum step lies 0.26 ± 0.05 V from that of the stack with no layer, for an unknown cause. So the zero of these shifts is unsure by about that much, and those from the blank were mostly more negative than the measured ones.", "threshold_shift_of_all_cells_V": {"mean": -0.908, "standard_error": 0.102, "cells": 125, "mean_from_the_stack_with_no_layer": -0.639}, "r2SCAN": {"vacuum_step_hafnia_less_silica_eV": -1.171, "slab_gap_eV": 3.939, "highest_filled_state_shares": {"Si": 0.03, "O": 0.94, "Hf": 0.0, "Sr": 0.01, "C": 0.01}, "lowest_empty_state_shares": {"Si": 0.0, "O": 0.39, "Hf": 0.6, "Sr": 0.0, "C": 0.0}, "threshold_shift_V": -0.247, "largest_force_left_eV_per_angstrom": 0.117, "dopants": {"C": {"effective_coordination_number": 2.66, "oxygen_bond_angstrom": 1.252, "share_of_its_oxygens_on_Si": 0.0, "share_of_its_oxygens_on_Hf": 0.55}, "Sr": {"effective_coordination_number": 5.21, "oxygen_bond_angstrom": 2.497, "share_of_its_oxygens_on_Si": 0.25, "share_of_its_oxygens_on_Hf": 0.55}}, "Si_O_Si_bridges": 45, "oxygens_on_one_Si": 5, "O_O_bonds": 0}, "structure_from_the_learned_potentials": {"cell_angstrom": [10.5, 10.5, 30.0], "elements": "Si O O Si Si Si Si O O Si Si O Si O O O O O O Si O O Si O O O O Si O Si O Si O O O O O O Si O O O Si O Si O Si Si O Si O Si Si O O Si O O O O O O O Si O Si O O O O O O O O O Hf Hf Hf O O O Hf O Hf O Hf O Hf Hf Hf O O O Hf O O Hf Hf O O Hf Hf O O O Hf O O Hf O O Hf O O O O O Hf Hf O O Hf O O Hf O O Hf Hf O O O O O O O O O O O Hf O O O Sr O O O C C O O O C O O Sr O Sr C Sr O O O", "tags": "00011000001101010111011001100101111101110100111110001101111001001010101012121222221222212211211211212121112211121121212211221222211121121121112211111111111111111111", "positions_angstrom": [[0.76, 0.581, 6.062], [4.452, 4.374, 8.227], [8.65, 3.185, 6.951], [4.029, 3.533, 12.377], [9.277, 3.723, 10.628], [4.683, 7.5, 6.761], [5.706, 1.906, 6.154], [0.191, 9.733, 6.768], [2.17, 0.05, 5.409], [8.631, 1.666, 6.361], [7.209, 7.083, 10.985], [3.79, 8.606, 10.474], [9.533, 9.768, 7.911], [7.773, 2.365, 15.528], [4.379, 6.017, 6.148], [10.062, 4.625, 11.772], [1.183, 1.844, 6.987], [3.146, 4.498, 13.231], [5.136, 8.515, 16.86], [4.76, 0.74, 13.419], [5.341, 3.475, 5.889], [5.85, 10.178, 9.381], [6.826, 4.585, 12.131], [3.704, 10.429, 7.664], [3.813, 7.754, 8.117], [4.962, 10.367, 11.847], [8.698, 6.885, 11.598], [9.352, 4.511, 7.554], [2.787, 3.875, 6.251], [9.255, 5.766, 12.668], [4.206, 8.718, 5.77], [7.801, 1.109, 14.468], [10.346, 10.064, 9.264], [5.64, 3.694, 12.656], [6.281, 1.041, 13.81], [7.598, 0.533, 11.116], [7.197, 1.58, 5.611], [6.749, 8.571, 11.349], [3.258, 4.372, 9.387], [6.196, 5.994, 11.595], [8.646, 0.603, 7.604], [3.783, 3.719, 10.75], [1.56, 3.396, 7.198], [2.054, 3.38, 8.743], [2.923, 7.578, 9.506], [10.098, 6.383, 13.853], [0.68, 9.57, 10.553], [3.526, 10.157, 10.91], [1.392, 8.177, 9.891], [7.62, 7.162, 7.91], [9.89, 1.242, 5.368], [4.726, 0.668, 8.694], [6.383, 10.042, 10.9], [3.882, 1.947, 12.785], [8.622, 8.436, 7.907], [9.083, 0.908, 11.718], [7.166, 6.859, 9.401], [3.746, 0.955, 9.934], [1.19, 5.677, 16.875], [9.582, 4.357, 9.15], [0.354, 4.46, 6.919], [10.038, 10.045, 11.678], [4.675, 0.869, 5.434], [4.265, 4.461, 6.603], [9.664, 2.143, 10.797], [3.661, 10.243, 6.039], [2.825, 5.954, 9.687], [8.454, 5.859, 7.325], [1.972, 10.281, 11.286], [5.608, 1.663, 7.771], [7.675, 3.887, 10.916], [6.298, 7.531, 7.022], [2.354, 5.165, 20.676], [6.586, 1.511, 24.629], [4.356, 2.424, 16.256], [5.148, 1.51, 23.104], [6.201, 1.363, 19.492], [10.403, 5.006, 23.099], [6.26, 10.259, 22.817], [9.031, 5.004, 24.568], [3.734, 6.766, 22.624], [10.398, 1.51, 23.101], [9.954, 3.681, 18.757], [5.146, 8.512, 23.109], [3.732, 10.263, 22.621], [7.733, 10.259, 24.202], [8.992, 3.25, 22.616], [3.592, 6.785, 20.551], [7.736, 6.758, 24.202], [7.737, 3.255, 24.2], [2.493, 1.55, 20.486], [4.805, 6.699, 18.899], [3.775, 8.515, 24.581], [0.982, 4.979, 19.187], [7.59, 1.577, 20.954], [8.986, 6.76, 22.617], [3.415, 10.282, 20.422], [8.906, 10.403, 20.526], [1.334, 8.51, 24.629], [10.197, 4.914, 20.96], [2.483, 6.76, 24.206], [8.878, 3.132, 20.474], [6.269, 3.258, 22.808], [10.153, 1.531, 20.89], [9.87, 8.498, 20.955], [3.549, 3.288, 20.403], [1.02, 3.258, 22.809], [6.592, 5.006, 24.629], [8.524, 3.276, 17.083], [4.824, 10.409, 18.875], [7.196, 7.116, 19.712], [2.485, 3.258, 24.203], [5.249, 3.249, 19.128], [2.227, 9.922, 18.756], [1.012, 6.76, 22.816], [4.869, 8.535, 20.845], [1.01, 10.261, 22.815], [8.881, 6.557, 20.539], [2.481, 10.261, 24.205], [9.027, 8.51, 24.572], [8.304, 10.266, 15.115], [5.914, 8.53, 18.902], [3.776, 1.51, 24.578], [3.741, 3.256, 22.62], [6.178, 5.174, 19.161], [6.261, 6.761, 22.818], [1.34, 5.007, 24.629], [10.397, 8.511, 23.101], [5.152, 5.007, 23.105], [10.2, 6.748, 19.048], [10.034, 10.046, 18.922], [7.674, 4.771, 20.465], [8.983, 10.261, 22.615], [4.902, 5.091, 20.961], [4.898, 1.461, 21.009], [6.587, 8.509, 24.632], [2.34, 3.576, 18.765], [7.336, 4.776, 17.566], [1.334, 1.513, 24.63], [7.905, 2.184, 18.586], [0.807, 8.565, 19.291], [10.479, 2.8, 16.351], [3.78, 5.009, 24.574], [9.026, 1.505, 24.574], [1.241, 4.646, 14.411], [3.933, 10.277, 14.308], [2.235, 8.395, 20.743], [6.477, 7.799, 15.164], [1.505, 6.821, 17.306], [4.388, 3.576, 16.383], [7.238, 8.127, 17.244], [4.406, 4.726, 16.517], [2.134, 6.844, 18.484], [0.698, 1.941, 15.583], [7.23, 9.969, 19.532], [7.931, 4.983, 13.263], [0.942, 1.552, 18.559], [1.16, 7.944, 16.823], [9.017, 8.145, 15.38], [6.282, 8.13, 16.326], [3.107, 9.868, 16.385], [1.151, 0.907, 16.187], [8.796, 1.481, 13.19], [0.951, 2.25, 14.414]]}, "structure_after_r2SCAN": {"cell_angstrom": [10.5, 10.5, 30.0], "elements": "Si O O Si Si Si Si O O Si Si O Si O O O O O O Si O O Si O O O O Si O Si O Si O O O O O O Si O O O Si O Si O Si Si O Si O Si Si O O Si O O O O O O O Si O Si O O O O O O O O O Hf Hf Hf O O O Hf O Hf O Hf O Hf Hf Hf O O O Hf O O Hf Hf O O Hf Hf O O O Hf O O Hf O O Hf O O O O O Hf Hf O O Hf O O Hf O O Hf Hf O O O O O O O O O O O Hf O O O Sr O O O C C O O O C O O Sr O Sr C Sr O O O", "tags": "00011000001101010111011001100101111101110100111110001101111001001010101012121222221222212211211211212121112211121121212211221222211121121121112211111111111111111111", "positions_angstrom": [[0.76, 0.581, 6.062], [4.452, 4.374, 8.227], [8.65, 3.185, 6.951], [4.024, 3.423, 12.363], [9.265, 3.651, 10.594], [4.683, 7.5, 6.761], [5.706, 1.906, 6.154], [0.191, 9.733, 6.768], [2.17, 0.05, 5.409], [8.631, 1.666, 6.361], [7.239, 7.016, 10.989], [3.79, 8.558, 10.47], [9.533, 9.768, 7.911], [7.818, 2.128, 15.437], [4.379, 6.017, 6.148], [10.057, 4.503, 11.766], [1.183, 1.844, 6.987], [3.062, 4.3, 13.226], [5.414, 7.943, 16.654], [4.798, 0.598, 13.347], [5.341, 3.475, 5.889], [5.84, 10.132, 9.333], [6.824, 4.505, 12.117], [3.704, 10.429, 7.664], [3.813, 7.754, 8.117], [5.001, 10.295, 11.774], [8.724, 6.795, 11.608], [9.352, 4.511, 7.554], [2.787, 3.875, 6.251], [9.267, 5.663, 12.672], [4.206, 8.718, 5.77], [7.835, 0.905, 14.366], [10.374, 10.064, 9.242], [5.623, 3.635, 12.644], [6.316, 0.895, 13.724], [7.632, 0.459, 11.02], [7.197, 1.58, 5.611], [6.788, 8.516, 11.313], [3.269, 4.345, 9.392], [6.22, 5.926, 11.582], [8.646, 0.603, 7.604], [3.798, 3.664, 10.738], [1.56, 3.396, 7.198], [2.054, 3.38, 8.743], [2.928, 7.542, 9.497], [10.171, 6.185, 13.851], [0.701, 9.526, 10.517], [3.541, 10.115, 10.882], [1.394, 8.139, 9.855], [7.62, 7.162, 7.91], [9.89, 1.242, 5.368], [4.726, 0.668, 8.694], [6.408, 9.973, 10.835], [3.923, 1.824, 12.75], [8.622, 8.436, 7.907], [9.106, 0.823, 11.641], [7.196, 6.819, 9.399], [3.756, 0.94, 9.937], [1.332, 5.071, 16.691], [9.582, 4.357, 9.15], [0.354, 4.46, 6.919], [10.049, 9.954, 11.635], [4.675, 0.869, 5.434], [4.265, 4.461, 6.603], [9.68, 2.072, 10.734], [3.661, 10.243, 6.039], [2.84, 5.925, 9.694], [8.454, 5.859, 7.325], [1.984, 10.243, 11.247], [5.608, 1.663, 7.771], [7.664, 3.796, 10.894], [6.298, 7.531, 7.022], [2.609, 4.55, 20.512], [6.83, 0.886, 24.461], [4.214, 1.587, 16.417], [5.392, 0.885, 22.935], [6.448, 0.743, 19.333], [10.647, 4.38, 22.931], [6.504, 9.634, 22.648], [9.275, 4.379, 24.399], [3.978, 6.14, 22.455], [10.642, 0.884, 22.932], [10.219, 3.056, 18.603], [5.39, 7.886, 22.94], [3.976, 9.638, 22.452], [7.977, 9.633, 24.033], [9.236, 2.624, 22.447], [3.838, 6.177, 20.388], [7.98, 6.132, 24.033], [7.981, 2.629, 24.031], [2.742, 0.924, 20.304], [5.048, 6.1, 18.729], [4.019, 7.89, 24.413], [1.232, 4.362, 19.037], [7.837, 0.956, 20.789], [9.23, 6.134, 22.448], [3.661, 9.656, 20.242], [9.158, 9.776, 20.351], [1.578, 7.885, 24.46], [10.449, 4.29, 20.797], [2.727, 6.134, 24.037], [9.118, 2.511, 20.319], [6.513, 2.633, 22.64], [10.398, 0.906, 20.706], [10.125, 7.884, 20.777], [3.792, 2.663, 20.234], [1.264, 2.632, 22.64], [6.836, 4.381, 24.46], [8.756, 2.788, 16.993], [5.07, 9.787, 18.703], [7.438, 6.518, 19.56], [2.729, 2.632, 24.034], [5.49, 2.642, 18.98], [2.466, 9.311, 18.569], [1.256, 6.134, 22.647], [5.112, 7.919, 20.681], [1.254, 9.635, 22.646], [9.12, 5.938, 20.376], [2.725, 9.636, 24.037], [9.271, 7.884, 24.403], [8.332, 10.049, 14.978], [6.168, 7.925, 18.716], [4.02, 0.885, 24.409], [3.985, 2.631, 22.451], [6.416, 4.58, 19.04], [6.505, 6.135, 22.649], [1.584, 4.382, 24.46], [10.641, 7.885, 22.933], [5.396, 4.382, 22.936], [10.443, 6.115, 18.899], [10.258, 9.414, 18.718], [7.926, 4.16, 20.328], [9.227, 9.635, 22.446], [5.147, 4.483, 20.804], [5.142, 0.835, 20.84], [6.831, 7.884, 24.463], [2.578, 2.951, 18.601], [7.63, 4.304, 17.49], [1.578, 0.888, 24.461], [8.115, 1.629, 18.432], [1.05, 7.945, 19.085], [10.63, 2.146, 16.147], [4.024, 4.383, 24.405], [9.27, 0.879, 24.406], [1.047, 4.078, 14.199], [3.989, 10.069, 14.175], [2.476, 7.767, 20.548], [6.846, 7.445, 14.955], [1.683, 6.194, 17.141], [4.374, 2.743, 16.446], [7.53, 7.64, 17.074], [4.53, 3.888, 16.436], [2.369, 6.186, 18.284], [0.821, 1.262, 15.374], [7.472, 9.361, 19.38], [7.941, 4.874, 13.239], [1.178, 0.928, 18.351], [1.318, 7.347, 16.726], [9.368, 8.051, 15.357], [6.593, 7.659, 16.129], [3.349, 9.277, 16.203], [1.166, 0.166, 15.956], [8.826, 1.37, 13.12], [1.131, 1.605, 14.227]]}, "run_times": ["melt and quench of 2 cells with the learned potential PET-MAD, 64 runs (164 atoms): 3,120 to 6,365 s each on 4 vCPUs (AMD EPYC, Intel Xeon).", "r²SCAN relaxation, 126 runs (164 atoms): 110 to 1,113 s each on 16 vCPUs (AMD EPYC, Intel Xeon).", "HSE06 single point, 4 runs (164 atoms): 417 to 576 s each on 16 vCPUs (AMD EPYC)."]}